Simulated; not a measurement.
{"formula": "RaCuTe2O7", "space_group": "Ama2", "property": "magnetic ground state among collinear orders", "method": {"name": "r²SCAN+U (U = 3 eV on Cu)", "program": "dft", "known_error": "It can choose the wrong order, or give one to a crystal that really has none, and on three antiferromagnets of divalent Cu in our tests, r²SCAN with a U made the strongest coupling 1.3 to 1.9 times the measured one."}, "notes": ["The moments are spins alone, and a site's is that within a sphere whose radius is about 0.4 of its atom's shortest bond.", "A label such as O4 counts that element's sites, in the structure's order.", "The values with spin–orbit coupling rest on a further run, with no atom moved and the spins started along c. All the others leave it out.", "Nearly all the compounds of Ra from which the hull is built are copies of like elements' compounds, so a missing competing phase is likelier than usual.", "In our tests on ten oxides and oxychlorides of divalent Cu, the gap in r²SCAN with a U missed measured ones by 0.4 eV on average, and was from 1.0 too narrow to 0.4 too wide."], "caution": "Some of these results are doubtful; see the notes after them.", "values": {"magnetic_order": "antiferromagnetic", "kind_of_order_is_decided_in_this_method": true, "net_moment_μB_per_formula_unit": 0.0, "site_moments_μB": {"Cu": [0.71, -0.71], "O4": [0.06, -0.06], "O5": [0.05, -0.05]}, "with_spin_orbit": {"sizes_of_spin_moments_μB": {"Cu": 0.71}}, "without_it_on_the_same_k_points": {"sizes_of_spin_moments_μB": {"Cu": 0.71}}, "list_of_orders": [{"order": "the ground state's order (spins opposed in half of the Cu–Cu pairs at 4.88 Å, half at 6.03 Å and none at 7.27 Å)", "energy_meV_per_magnetic_atom": -12.2}, {"order": "spins opposed in half of the Cu–Cu pairs at 4.88 Å, half at 6.03 Å and all at 7.27 Å", "energy_meV_per_magnetic_atom": -11.5}, {"order": "spins opposed in all of the Cu–Cu pairs at 4.88 Å, half at 6.03 Å and all at 7.27 Å", "energy_meV_per_magnetic_atom": -1.3}, {"order": "spins opposed in none of the Cu–Cu pairs at 4.88 Å, half at 6.03 Å and all at 7.27 Å", "energy_meV_per_magnetic_atom": -1.2}, {"order": "parallel spins", "energy_meV_per_magnetic_atom": 0}]}, "structure": {"cell": {"a": 5.519, "b": 15.944, "c": 7.265}, "sites": [["Ra", "4b", 0.25, 0.21, 0], ["Cu", "4b", 0.25, 0.1261, 0.4899], ["Te", "4b", 0.25, 0.4244, 0.7412], ["Te", "4b", 0.25, 0.4304, 0.2449], ["O", "4a", 0, 0, 0.1345], ["O", "4b", 0.25, 0.3703, 0.4995], ["O", "4b", 0.25, 0.4819, 0.9736], ["O", "8c", 0.0036, 0.3476, 0.8118], ["O", "8c", 0.0064, 0.1413, 0.6874]], "relaxed_in": "r²SCAN+U (U = 3 eV on Cu)", "starting_structure": "a guess, made by putting other elements into another crystal's structure, with its cell estimated from like compounds, by learned potentials and a fit to DFT's volumes"}, "ground_state": {"method": "r²SCAN+U", "program": "dft", "energy_above_hull_meV_per_atom": 0}, "notes_on_the_results": {"notes": ["By their coarse meshes of k-points, the list's energies can be several meV off.", "Spins are opposed in half of the Cu–Cu pairs at 4.88 Å and in all at 5.52 Å. The spins form (100) layers 2.8 Å apart, two up and two down.", "This is the lowest state found from nine collinear starts. The list's distances and energies, per Cu, are from rougher runs with fewer k-points, on the structure relaxed from parallel spins. With the full k-points, and relaxed only where that promised a gain, this state lies 12.2 meV per Cu below parallel spins. Relaxing this order promised next to no gain, so its structure is the one to which the parallel start relaxed. The list leaves out further states, from −0.1 up.", "The electrons with a U may settle in several states, and this is the lowest that a search found in this cell."]}}